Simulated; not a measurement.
{"conductor": "TiSi2 (C54)", "space_group": "Fddd (70)", "shape": "a free-standing (010) film with both faces ending in Si that, as cut, lies 0.72 Å above the next layer, of Ti", "atoms_in_the_bare_cut's_repeat": "Ti6Si12", "cover_on_the_upper_face": "H", "nominal_thickness_nm_at_r²SCAN's_lattice": 1.24, "series": ["The (010) films of TiSi2 (C54) with both faces ending in Si that, as cut, lies 0.72 Å above the next layer, of Ti, with H on the upper face", "Covers on the 1.24 nm (010) film of TiSi2 (C54) with both faces ending in Si that, as cut, lies 0.72 Å above the next layer, of Ti"], "about": "The ballistic conductance counts the channels that are open along the current, with the atoms at rest. It's the most that this perfect periodic structure could pass, with ideal contacts, and isn't a resistivity: a real line conducts far less once it's longer than a mean free path, and roughness can scatter its surface's states most.", "method": "Plane-wave PAW DFT in VASP, in r²SCAN, PBEsol and RPBE, at 450 eV, with the datasets H, Si and Ti_pv, about 13 Å of vacuum and no dipole correction. The structure is r²SCAN's, and in PBEsol and RPBE it's scaled evenly to that method's own bulk volume, without being relaxed again. The self-consistent run, which gives the work function, has a Gaussian smearing of 0.06 eV, and k-points that span 60 Å or more. In its fixed potential we took the bands and their slopes at 240 k-points in r²SCAN. Our own script then continued each level linearly across its cell of that mesh, found the chemical potential at 300 K, and averaged the number of open channels over the electrons' energies. The bulk's values are calculated likewise, along the same direction. The nominal thickness is that of a layer that holds the conductor's atoms at the bulk's mean volume for an atom. The adsorption energy is over the bare film and half of a molecule of H2, at 0 K and with no zero-point energy, so a negative one binds. 1 fΩ m² is 10⁻¹⁵ Ω m², and one quantum is 77.5 µS.", "structure_found_by": "It's a flat cut through the crystal. It keeps r²SCAN's bulk lattice along its plane, in the shortest repeat. PBEsol relaxed all its atoms, both as cut and from a shaken start with no symmetry. The shaken one ended 0.040 eV lower, and r²SCAN then relaxed that. Longer repeats and other packings weren't searched, so it needn't be the lowest form, and a real film might reconstruct or break up. One H atom in each repeat was then set on the upper face at 6 places in turn, and the whole film was shaken and relaxed in PBEsol. Those ended up to 0.29 eV apart, and r²SCAN relaxed the lowest, in any symmetry that it nearly had and that cost it no energy. It did the same for the next that was over 0.02 eV higher, and this is the lower of the two. Other coverages, other orders and starts beneath the face weren't tried. The cover has one atom in each repeat of the bare film, or 4.9 per nm². It's perfectly ordered, so it changes the bands but scatters nothing. Its atoms lie 4.8 Å apart, in rows that are 4.3 Å apart and run at 0° to [100] and 61° to [10-1]. r²SCAN's relaxation has 0.1 eV of smearing, and k-points that span 40 Å or more. With those it also tried a start with parallel moments and one with mixed signs. No moment of 0.1 μB stayed that lowers the cell by 3 meV, so the final runs start with no spin.", "tests": "Our sums gave free electrons' exact conductance within 1% in one, two and three dimensions, but they can miscount at a node or a small gap, usually upwards, unless the mesh there is very fine. Several metals' bulk conductances are within about 1% of those that a second code, our DFT code, gave by another method, and CoSi's and CuAl2's within 3%. A finer mesh moved most tested bulks' by at most about 1%. In seven films, of Cu, Ru, Mo, NiAl, MoP, CoSi and NbAs, a cutoff of 600 eV, 5 Å more vacuum, denser k-points or a finer mesh for the bands moved r²SCAN's conductance by at most 1.1%, its excess energy by 0.4% and its work function by 0.03 eV (0.7%). ", "lab_check": "The conductance hasn't been checked against measurements. The work functions missed our check, on 24 clean faces of ten elements, in films of 1.5 nm or more, against Derry, Kern and Worth's recommended values (as arXiv:1902.07811 quotes them). On average r²SCAN's were 0.28 eV (5.9%) off, PBEsol's 0.20 eV (4.2%) and RPBE's 0.41 eV (8.7%), mostly too low, where our mark was 5%. Their changes between faces were 38 to 43% off, against a mark of 35%, though about 89% had the right sign.", "results": {"r²SCAN": {"ballistic_conductance_along": {"[100]": {"in_quanta_of_2e2_over_h_per_nm_of_width": 8.09, "per_area_of_the_cross_section_per_fOhm_m2": 0.507, "the_bulk's_per_fOhm_m2": 0.669, "over_the_bulk's": 0.758, "over_the_bare_film's": 0.876, "quanta_with_the_chemical_potential_shifted_by_eV": {"-0.2": 8.43, "-0.1": 7.97, "+0.1": 7.48, "+0.2": 7.11}, "conductivity_over_the_bulk's_if_all_states_had_one_lifetime": 0.497}, "[10-1]": {"in_quanta_of_2e2_over_h_per_nm_of_width": 6.21, "per_area_of_the_cross_section_per_fOhm_m2": 0.389, "the_bulk's_per_fOhm_m2": 0.583, "over_the_bulk's": 0.668, "over_the_bare_film's": 0.844, "quanta_with_the_chemical_potential_shifted_by_eV": {"-0.2": 6.62, "-0.1": 5.88, "+0.1": 6.08, "+0.2": 5.89}, "conductivity_over_the_bulk's_if_all_states_had_one_lifetime": 0.415}}, "density_of_states_at_the_chemical_potential_per_eV_and_atom_of_the_conductor": 0.426, "the_bulk's_density_of_states": 0.356, "mean_of_the_two_faces'_work_functions_eV": 4.48, "adsorption_energy_eV_per_atom": -0.4}, "PBEsol": {"lengths_scaled_by": 0.9958, "ballistic_conductance_along": {"[100]": {"in_quanta_of_2e2_over_h_per_nm_of_width": 8.3, "per_area_of_the_cross_section_per_fOhm_m2": 0.523, "the_bulk's_per_fOhm_m2": 0.672, "over_the_bulk's": 0.778, "over_the_bare_film's": 0.885, "quanta_with_the_chemical_potential_shifted_by_eV": {"-0.2": 8.58, "-0.1": 8.09, "+0.1": 7.62, "+0.2": 7.11}, "conductivity_over_the_bulk's_if_all_states_had_one_lifetime": 0.499}, "[10-1]": {"in_quanta_of_2e2_over_h_per_nm_of_width": 6.24, "per_area_of_the_cross_section_per_fOhm_m2": 0.393, "the_bulk's_per_fOhm_m2": 0.586, "over_the_bulk's": 0.671, "over_the_bare_film's": 0.852, "quanta_with_the_chemical_potential_shifted_by_eV": {"-0.2": 6.74, "-0.1": 5.94, "+0.1": 6.06, "+0.2": 5.81}, "conductivity_over_the_bulk's_if_all_states_had_one_lifetime": 0.4}}, "density_of_states_at_the_chemical_potential_per_eV_and_atom_of_the_conductor": 0.474, "the_bulk's_density_of_states": 0.38, "mean_of_the_two_faces'_work_functions_eV": 4.51, "adsorption_energy_eV_per_atom": -0.46}, "RPBE": {"lengths_scaled_by": 1.0101, "ballistic_conductance_along": {"[100]": {"in_quanta_of_2e2_over_h_per_nm_of_width": 8.14, "per_area_of_the_cross_section_per_fOhm_m2": 0.505, "the_bulk's_per_fOhm_m2": 0.661, "over_the_bulk's": 0.764, "over_the_bare_film's": 0.882, "quanta_with_the_chemical_potential_shifted_by_eV": {"-0.2": 8.51, "-0.1": 7.98, "+0.1": 7.52, "+0.2": 7.08}, "conductivity_over_the_bulk's_if_all_states_had_one_lifetime": 0.498}, "[10-1]": {"in_quanta_of_2e2_over_h_per_nm_of_width": 6.2, "per_area_of_the_cross_section_per_fOhm_m2": 0.385, "the_bulk's_per_fOhm_m2": 0.576, "over_the_bulk's": 0.669, "over_the_bare_film's": 0.843, "quanta_with_the_chemical_potential_shifted_by_eV": {"-0.2": 6.74, "-0.1": 5.92, "+0.1": 6.05, "+0.2": 5.9}, "conductivity_over_the_bulk's_if_all_states_had_one_lifetime": 0.411}}, "density_of_states_at_the_chemical_potential_per_eV_and_atom_of_the_conductor": 0.482, "the_bulk's_density_of_states": 0.397, "mean_of_the_two_faces'_work_functions_eV": 4.34, "adsorption_energy_eV_per_atom": -0.24}}, "agreement_on_the_conductance_per_area": {"[100]": {"range_across_methods_as_percent_of_their_mean": 3, "it_is": "below the bulk's in every method"}, "[10-1]": {"range_across_methods_as_percent_of_their_mean": 2, "it_is": "below the bulk's in every method"}}, "inside_the_film": {"about": "In r²SCAN. The shares of the conductance along [100] weigh each state by its projections on the atoms' spheres, which favour d orbitals.", "layers": 18, "spacings_of_the_top_layers_in_the_bulk_and_here_A": [[0.72, 0.655], [0.72, 0.711], [0.617, 0.532]], "the_cover": {"atoms_per_nm2": 4.9, "height_over_the_conductor's_highest_atom_A": 0.72, "bonds_within_1.25_times_its_shortest_A": {"Si": [1.62], "Ti": [1.92]}, "percent_of_the_conductance": 0.3}, "percent_of_the_conductance_by_layer_from_the_top": [["Si", 1.3], ["Ti", 16.3], ["Si", 1.2], ["Si", 1.2], ["Ti", 10.8], ["Si", 1.4], ["Si", 1.4], ["Ti", 11.7], ["Si", 1.3], ["Si", 1.3], ["Ti", 13.6], ["Si", 1.5], ["Si", 1.4], ["Ti", 13.0], ["Si", 1.4], ["Si", 1.6], ["Ti", 16.9], ["Si", 2.5]]}, "structure_in_r²SCAN": {"repeat_A": [[4.7813, 0.0, 0.0], [2.3906, 4.2622, 0.0]], "currents'_directions": {"[100]": [1.0, 0.0, 0.0], "[10-1]": [0.489, 0.872, 0.0]}, "atoms_A": [["Si", 0.208, 4.061, 7.607], ["Ti", -1.346, 2.17, 8.198], ["Si", 2.356, 4.377, 8.851], ["Si", 1.042, 2.277, 9.339], ["Ti", -0.128, 4.406, 10.235], ["Si", -1.302, 2.258, 10.932], ["Si", 2.276, 4.399, 11.51], ["Ti", 1.076, 2.276, 12.195], ["Si", -0.115, 4.407, 12.969], ["Si", -1.309, 2.278, 13.588], ["Ti", 2.272, 4.406, 14.338], ["Si", 1.075, 2.275, 15.03], ["Si", -0.104, 4.411, 15.6], ["Ti", -1.313, 2.299, 16.379], ["Si", 2.265, 4.41, 17.115], ["Si", 1.133, 2.294, 17.647], ["Ti", -0.131, 4.397, 18.358], ["Si", -0.787, 1.912, 19.013], ["H", 1.414, -0.907, 19.731]]}, "run_times": ["r²SCAN relaxation of a bulk crystal, in VASP, 2 runs (6 atoms): 101 to 345 s each on 16 vCPUs (AMD EPYC).", "r²SCAN bands of a bulk crystal, in VASP (6 atoms): 865 s on 32 vCPUs (AMD EPYC).", "PBEsol relaxation of a bulk crystal, in VASP, 2 runs (6 atoms): 52 to 232 s each on 16 vCPUs (AMD EPYC).", "PBEsol bands of a bulk crystal, in VASP (6 atoms): 338 s on 32 vCPUs (Intel Xeon).", "RPBE relaxation of a bulk crystal, in VASP, 2 runs (6 atoms): 48 to 154 s each on 16 vCPUs (AMD EPYC).", "RPBE bands of a bulk crystal, in VASP (6 atoms): 447 s on 32 vCPUs (AMD EPYC).", "PBEsol relaxation of a film, in VASP, 10 runs (18 to 19 atoms): 245 to 2,506 s each on 16 vCPUs (AMD EPYC, Intel Xeon).", "r²SCAN relaxation of a film, in VASP, 3 runs (18 to 19 atoms): 3,838 to 8,333 s each on 16 vCPUs (AMD EPYC).", "r²SCAN single point of a film, in VASP, 7 runs (18 to 19 atoms): 1,397 to 5,369 s each on 16 vCPUs (AMD EPYC, Intel Xeon).", "r²SCAN bands of a film, in VASP, 2 runs (18 to 19 atoms): 2,571 to 5,112 s each on 16 vCPUs (AMD EPYC).", "r²SCAN single point of a bulk crystal, in VASP (6 atoms): 340 s on 16 vCPUs (Intel Xeon).", "PBEsol bands of a film, in VASP, 2 runs (18 to 19 atoms): 1,753 to 2,843 s each on 16 vCPUs (AMD EPYC, Intel Xeon).", "PBEsol single point of a bulk crystal, in VASP (6 atoms): 124 s on 16 vCPUs (AMD EPYC).", "RPBE bands of a film, in VASP, 2 runs (18 to 19 atoms): 2,299 to 2,671 s each on 16 vCPUs (Intel Xeon).", "RPBE single point of a bulk crystal, in VASP (6 atoms): 113 s on 16 vCPUs (AMD EPYC).", "PBEsol relaxation of a film, in VASP, which ended unfinished, 6 runs (19 atoms): 2,840 to 5,660 s each on 16 vCPUs (AMD EPYC).", "r²SCAN relaxation of a molecule, in VASP, 2 runs (2 atoms): 26 to 31 s each on 16 vCPUs (AMD EPYC).", "r²SCAN single point of a molecule, in VASP (2 atoms): 12 s on 16 vCPUs (AMD EPYC).", "PBEsol single point of a film, in VASP (18 atoms): 768 s on 16 vCPUs (Intel Xeon).", "PBEsol relaxation of a molecule, in VASP, 2 runs (2 atoms): 6 to 11 s each on 16 vCPUs (AMD EPYC, Intel Xeon).", "PBEsol single point of a molecule, in VASP (2 atoms): 7 s on 16 vCPUs (AMD EPYC).", "RPBE single point of a film, in VASP (18 atoms): 1,046 s on 16 vCPUs (Intel Xeon).", "RPBE relaxation of a molecule, in VASP, 2 runs (2 atoms): 6 to 25 s each on 16 vCPUs (AMD EPYC).", "RPBE single point of a molecule, in VASP (2 atoms): 8 s on 16 vCPUs (AMD EPYC)."]}